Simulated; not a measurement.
{"formula": "CuIn3P2Te2", "space_group": "P-4m2", "property": "self-trapping of a carrier as a small polaron", "of": {"carrier": "electron"}, "method": {"name": "r²SCAN+rVV10 supercell at one k-point, searched from several distortions in PBEsol, with the carrier's self-interaction avoided by taking its energy from an orbital of the distorted, neutral cell and its forces from a run with a twentieth of it", "program": "VASP 6.6.1, with our DFT code for the permittivities", "known_error": "In 34 cases in oxides and halides, of which only three were free holes, it agreed with measurement on whether a carrier traps itself."}, "notes": ["A starting distortion around a single atom was calculated for In, and for no other element.", "Only a few of the crystal's bonds and sites were distorted, so a trap elsewhere isn't ruled out.", "The values leave out spin–orbit coupling.", "The remaining notes are on the crystal's structure and ground state.", "The ground state's two gaps alone don't show whether spin–orbit coupling has inverted the bands.", "r²SCAN+rVV10 puts Cu's and Ag's filled d levels too high, so such a compound's gap is typically 0.6 to 1.1 eV too narrow, and can close.", "With spin–orbit coupling a gap in r²SCAN+rVV10 is usually too narrow, unless the bands are inverted, so it needn't be nearer the real one than the gap without."], "structure": {"cell": {"a": 4.262, "c": 12.137}, "sites": [["Cu", "1a", 0, 0, 0], ["In", "1d", 0, 0, 0.5], ["In", "2f", 0.5, 0.5, 0.2639], ["P", "2g", 0, 0.5, 0.3817], ["Te", "2g", 0, 0.5, 0.8845]], "relaxed_in": "r²SCAN+rVV10", "starting_structure": "a calculated one, made by putting other elements into a structure from the Materials Project or the Crystallography Open Database and relaxing it with the learned potential PET-OMat"}, "values": {"trapping_energy_eV": 0.0}, "ground_state": {"method": "r²SCAN+rVV10", "program": "our DFT code", "energy_above_hull_meV_per_atom": 12, "magnetic_order": "none"}, "notes_on_the_results": {"notes": ["The supercell has 48 atoms, and its images lie 9.5 Å apart. In that cell, at one mean-value k-point, away from Γ, VASP relaxed three starting distortions with PBEsol, in which none bound the electron, and then the likeliest of them with r²SCAN+rVV10. In r²SCAN+rVV10, at that k-point, the undistorted cell's lowest empty orbital is 53% on In, 22% on P, 18% on Te and 7% on Cu, counting only what lies within spheres about the atoms, which would miss much of it if it is s-like.", "No self-trapped electron was found. From the likeliest starting structure it spread too far to count as localised in both functionals, even when the forces that it exerts on the atoms were artificially increased. So the trapping energy is given as 0. A large polaron, wider than the cell, isn't ruled out."]}, "run_times": {"this_property": ["Our DFT code, r²SCAN single point, 2 runs (8 atoms): 10 s (50 k-points) and 14 s (243 k-points) on 4 vCPUs (AMD EPYC).", "Our DFT code, r²SCAN single point with band energies, 3 runs (8 atoms, 100 k-points): from 11 s (bands at 3 k-points) to 25 s (bands at 78 k-points) on 4 vCPUs (AMD EPYC), summing to 48 s.", "Our DFT code, r²SCAN DFPT permittivity and Born charges with their ground state (8 atoms, 36 k-points): 4.1 min on 4 vCPUs (AMD EPYC).", "Our DFT code, r²SCAN DFPT Γ-point phonons with their ground state (8 atoms, 36 k-points): 12 min on 4 vCPUs (AMD EPYC)."]}}